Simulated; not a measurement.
{"formula": "Cs2AgPdBr5", "space_group": "P4/mmm", "property": "relaxed structure and formation energy", "method": {"name": "r²SCAN+rVV10", "program": "dft"}, "notes": ["A learned potential took the relaxation's first steps, and DFT finished it. No distortion of lower symmetry was looked for, except any that an order of spins or orbitals brings, so the crystal may be unstable against one.", "The hull is built from a list of measured and predicted phases of these elements, in the same method. Most of those were relaxed by a learned potential and then loosely by DFT, which in a few left the potential's cell as it was.", "In our tests the cohesive energies of 22 transition metals missed by 0.4 eV per atom on average, and a compound carries its elements' errors in proportion.", "A label such as Br1 counts that element's sites, in the structure's order.", "The formation energy is relative to bcc Cs, fcc Ag, fcc Pd (ferromagnetic in r²SCAN+rVV10, unlike the real metal; the moments lower that metal by about 10 meV per Pd atom) and solid Br₂.", "Our list of phases has no other structure of this formula, so none was compared.", "r²SCAN+rVV10 puts Cu's and Ag's filled d levels too high, so such a compound's gap is typically 1 to 2 eV too narrow, and can close."], "caution": "Some of these results are doubtful; see the notes after them.", "structure": {"cell": {"a": 7.624, "c": 5.177}, "sites": [["Cs", "2e", 0, 0.5, 0.5], ["Ag", "1a", 0, 0, 0], ["Pd", "1c", 0.5, 0.5, 0], ["Br", "1b", 0, 0, 0.5], ["Br", "4j", 0.2717, 0.2717, 0]], "relaxed_in": "r²SCAN+rVV10", "before_relaxation": {"source": "a calculated one from the Open Quantum Materials Database", "space_group": "P4/mmm", "cell": {"a": 7.778, "c": 5.197}, "sites": [["Cs", "2e", 0, 0.5, 0.5], ["Ag", "1a", 0, 0, 0], ["Pd", "1c", 0.5, 0.5, 0], ["Br", "1b", 0, 0, 0.5], ["Br", "4j", 0.2743, 0.2743, 0]]}}, "values": {"formation_energy_eV_per_atom": -1.175, "energy_above_hull_meV_per_atom": 8, "cohesive_energy_eV_per_atom": 3.02, "band_gap_eV": 0.37, "gap_is_direct": false, "least_direct_gap_eV": 0.86, "density_g_per_cm3": 4.85, "volume_Å3_per_atom": 33.43, "magnetic_order": "none", "dimensions_of_bonding": 3, "is_polar": false, "nearest_neighbours_Å": {"Pd–Br": 2.46, "Ag–Br": 2.59, "Cs–Br": 3.74}, "neighbours": {"Cs": "10 Br (8 at 3.74 and 2 at 3.81 Å)", "Ag": "6 Br (2 at 2.59 and 4 at 2.93 Å, the nearest two 180° apart) [AgBr₆ octahedron, uneven bonds]", "Pd": "4 Br at 2.46 Å [PdBr₄ square]", "Br1": "2 Ag at 2.59 Å (180° apart) and 4 Cs at 3.81 Å", "Br2": "1 Pd at 2.46 Å, 1 Ag at 2.93 Å (Pd–Br–Ag 180°) and 4 Cs at 3.74 Å"}, "lowest_mixture_of_other_formulas": [{"formula": "Cs4AgPd3Br12", "space_group": "Im-3m", "share_of_atoms": 0.667, "formation_energy_eV_per_atom": -1.134, "structure_is_from": "Alexandria"}, {"formula": "CsAgBr2", "space_group": "Cmcm", "share_of_atoms": 0.267, "formation_energy_eV_per_atom": -1.254, "structure_is_from": "the Materials Project"}, {"formula": "CsBr", "space_group": "Pm-3m", "share_of_atoms": 0.044, "formation_energy_eV_per_atom": -2.06, "structure_is_from": "the Materials Project"}, {"formula": "PdAg", "space_group": "R-3m", "share_of_atoms": 0.022, "formation_energy_eV_per_atom": -0.076, "structure_is_from": "the Materials Project"}], "energy_above_that_mixture_meV_per_atom": 8}, "notes_on_the_results": {"notes": ["With a gap as narrow as this crystal's, r²SCAN+rVV10 can put the wrong valley lowest, as it does in Ge.", "Through its 6 Br, Ag shares corners with 2 Ag (Ag–Br–Ag 180°) and 4 Pd. Through its 4 Br, Pd shares corners with 4 Ag. That count leaves out Cs.", "The relaxed crystal is itself among the listed phases, one from OQMD.", "No lower state came from starting with parallel or opposed spins.", "The band gap is indirect, from R to M. The least direct gap lies at M."], "on_the_method": {"known_error": "On compounds with a large volume per atom in our tests, it missed measured formation enthalpies by 0.06 eV per atom and volumes by 1.7% on average. Its competing phases and elements may have used any of our builds. Put on one zero, their energies agreed within 0.13 meV per atom in nine of ten, but about one magnetic run in fifty ended in another state."}}, "run_times": {"relaxation_and_ground_state": ["The learned potential PET-MAD, first guess at the structure, which DFT may not use (9 atoms): 19 s on 4 vCPUs (AMD EPYC).", "r²SCAN+rVV10 single point, 6 runs: from 5 s (9 atoms, 48 k-points, light settings) to 20 s (9 atoms, 45 k-points, spin-polarised) on 4 vCPUs, summing to 72 s.", "r²SCAN+rVV10 relaxation, 2 runs (9 atoms): 9 s (45 k-points, 4 steps) and 17 s (72 k-points, 2 steps) on 4 vCPUs.", "r²SCAN+rVV10 single point with band energies (9 atoms, 72 k-points, bands at 67 k-points): 11 s on 16 vCPUs (Intel Xeon).", "r²SCAN+rVV10 single point with band energies (9 atoms, 72 k-points, bands at 24 k-points): 20 s on 4 vCPUs (Intel Xeon).", "Together these used 12 vCPU-minutes."]}}